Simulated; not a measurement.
{"formula": "Na3Cu(NO3)(P2O7)·3H2O", "space_group": "P2_1/m", "property": "electronic permittivity and Born charges", "method": {"name": "HSE06 perturbation theory, with the ions held, on the structure from r²SCAN, in its magnetic order", "program": "dft", "known_error": "In our tests of HSE06 on 15 magnetic insulators, beside four in which it gave no value or didn't finish, the electronic permittivity was typically 6% from the measured one, and no crystal's mean error was much over 10%, except in two compounds of Eu, whose values were 20 and 51% too high, but no tested crystal was molecular or hydrogen-bonded."}, "notes": ["The indices and the reflectance, at normal incidence, hold well below the gap and above the vibrations, and the polarisability is by Clausius and Mossotti's relation. A single permittivity is a mean over directions, and the single index and the reflectance follow from the mean electronic permittivity. The principal indices are listed lowest first, and the birefringence is their spread.", "Tensors have x along a and y in the plane of a and b, and a Born tensor is that of the atom at its site's listed position, with a row for each direction of the field. An element's sites are numbered in the structure's order.", "The structure's stability wasn't tested in HSE06.", "The remaining notes are on the crystal's structure and ground state.", "r²SCAN can choose the wrong magnetic order, or give one to a crystal that really has none."], "caution": "The crystal's structure or ground state is in some doubt; see the notes after the results.", "values": {"electronic_permittivity": 2.29, "refractive_index": 1.51, "principal_refractive_indices": [1.479, 1.525, 1.538], "birefringence": 0.059, "reflectance_below_the_gap": 0.042, "electronic_polarisability_Å3_per_formula_unit": 20.1, "electronic_permittivity_tensor": [[2.33, 0, 0], [0, 2.19, 0], [0, 0, 2.36]], "born_charges_e": [{"site": "Na1", "mean": 1.13, "tensor": [[1.05, 0, 0], [0, 1.02, 0], [0.11, 0, 1.31]]}, {"site": "Na2", "mean": 1.12, "tensor": [[1.27, -0.14, 0.02], [0, 1.09, -0.02], [0.06, 0.04, 0.99]]}, {"site": "Cu", "mean": 1.92, "tensor": [[1.73, 0.27, -0.08], [0.38, 2.07, -0.74], [-0.07, -0.25, 1.98]]}, {"site": "P1", "mean": 3.25, "tensor": [[3.43, 0, -0.16], [0, 3.55, 0], [0.07, 0, 2.77]]}, {"site": "P2", "mean": 3.36, "tensor": [[3.06, 0, 0.15], [0, 3.5, 0], [0.38, 0, 3.52]]}, {"site": "N", "mean": 1.95, "tensor": [[2.57, 0, -0.04], [0, 0.17, 0], [0.04, 0, 3.1]]}, {"site": "H1", "mean": 0.52, "tensor": [[0.54, 0, 0.37], [0, 0.35, 0], [0.2, 0, 0.66]]}, {"site": "H2", "mean": 0.59, "tensor": [[1.0, 0, 0.2], [0, 0.41, 0], [0.32, 0, 0.36]]}, {"site": "H3", "mean": 0.45, "tensor": [[0.51, -0.09, -0.09], [-0.06, 0.42, 0.05], [-0.15, 0.1, 0.41]]}, {"site": "H4", "mean": 0.65, "tensor": [[0.38, 0.14, -0.11], [0.18, 0.6, -0.34], [-0.25, -0.47, 0.97]]}, {"site": "O1", "mean": -1.18, "tensor": [[-0.96, 0, -0.32], [0, -0.57, 0], [-0.54, 0, -2.01]]}, {"site": "O2", "mean": -1.55, "tensor": [[-2.26, 0, -0.43], [0, -0.95, 0], [-0.48, 0, -1.45]]}, {"site": "O3", "mean": -1.07, "tensor": [[-1.32, 0, 0.63], [0, -0.42, 0], [0.74, 0, -1.48]]}, {"site": "O4", "mean": -1.01, "tensor": [[-1.79, 0, -0.26], [0, -0.4, 0], [-0.3, 0, -0.82]]}, {"site": "O5", "mean": -1.55, "tensor": [[-2.2, 0, 0.32], [0, -1.17, 0], [0.18, 0, -1.29]]}, {"site": "O6", "mean": -1.03, "tensor": [[-1.23, 0, -0.39], [0, -0.9, 0], [-0.29, 0, -0.97]]}, {"site": "O7", "mean": -1.69, "tensor": [[-1.22, 0, -0.28], [0, -1.29, 0], [-0.29, 0, -2.56]]}, {"site": "O8", "mean": -1.51, "tensor": [[-1.07, 0.08, -0.01], [0.1, -1.93, -0.73], [-0.09, -0.63, -1.54]]}, {"site": "O9", "mean": -1.5, "tensor": [[-1.43, -0.41, 0.24], [-0.43, -1.93, 0.57], [0.23, 0.44, -1.15]]}, {"site": "O10", "mean": -1.01, "tensor": [[-0.85, -0.1, 0.11], [-0.1, -0.94, 0.13], [0.18, 0.18, -1.24]]}]}, "structure": {"cell": {"a": 7.224, "b": 8.22, "c": 9.879, "beta": 107.21}, "sites": [["Na", "2e", 0.3369, 0.25, 0.569], ["Na", "4f", 0.4696, 0.0359, 0.18], ["Cu", "2a", 0, 0, 0], ["P", "2e", 0.2314, 0.25, 0.8716], ["P", "2e", 0.8264, 0.25, 0.7531], ["N", "2e", 0.1204, 0.25, 0.2768], ["H", "2e", 0.5896, 0.25, 0.0017], ["H", "2e", 0.7677, 0.25, 0.1337], ["H", "4f", 0.1698, 0.5744, 0.6129], ["H", "4f", 0.3006, 0.6077, 0.519], ["O", "2e", 0.0172, 0.25, 0.15], ["O", "2e", 0.0417, 0.25, 0.7324], ["O", "2e", 0.041, 0.25, 0.3742], ["O", "2e", 0.3012, 0.25, 0.3071], ["O", "2e", 0.4055, 0.25, 0.8168], ["O", "2e", 0.6262, 0.25, 0.1048], ["O", "2e", 0.6816, 0.25, 0.6072], ["O", "4f", 0.1855, 0.5952, 0.1649], ["O", "4f", 0.2223, 0.0941, 0.9537], ["O", "4f", 0.2864, 0.5353, 0.5946]], "relaxed_in": "r²SCAN", "starting_structure": "a measured one from the Crystallography Open Database"}, "ground_state": {"method": "r²SCAN", "program": "dft", "energy_above_hull_meV_per_atom": 0, "magnetic_order": "antiferromagnetic"}, "notes_on_the_results": {"notes": ["The remaining notes are on the crystal's structure and ground state.", "Without a U, the gap in r²SCAN of a compound with moments on an open d shell can be several times too narrow."]}, "run_times": {"this_property": ["HSE06 single point (52 atoms, 12 k-points, spin-polarised): 40 s on 16 vCPUs (AMD EPYC).", "HSE06 DFPT permittivity and Born charges with their ground state (52 atoms, 12 k-points, further k-points of its own for the field's response, spin-polarised): 7.6 min on 32 vCPUs (AMD EPYC).", "Together these used 4.2 vCPU-hours."]}}